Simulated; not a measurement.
{"formula": "Rb8Bi2Se", "space_group": "Immm", "property": "Bader charges", "method": {"name": "r²SCAN+rVV10, with Bader's analysis of the density", "program": "our DFT code", "known_error": "In our tests on over 100 crystals, our DFT code's and VASP's mean charges of an element differed by 0.01 e in the median, and by about 0.3 e at most, in perchlorates, where our DFT code's match a calculation with all the electrons."}, "notes": ["A Bader charge is not an oxidation state: in a salt it's usually smaller, and in an alloy it also counts how the atoms share the space.", "Our own script averages the atoms' charges, and gives any maximum of the density on a bond between two like atoms of a non-metal or metalloid to those atoms.", "The values leave out spin–orbit coupling.", "The remaining notes are on the crystal's structure and ground state.", "The ground state's two gaps alone don't show whether spin–orbit coupling has inverted the bands.", "Without spin–orbit coupling, the gap in r²SCAN+rVV10 of a compound of Pb, Bi or Po can be far wider than the real one, as it is in PbTe and Bi₂Te₃.", "With spin–orbit coupling a gap in r²SCAN+rVV10 is usually too narrow, unless the bands are inverted, so it needn't be nearer the real one than the gap without."], "structure": {"cell": {"a": 6.215, "b": 8.336, "c": 18.841}, "sites": [["Rb", "4g", 0, 0.255, 0], ["Rb", "4i", 0, 0, 0.1979], ["Rb", "8l", 0, 0.2468, 0.3585], ["Bi", "4j", 0.5, 0, 0.3236], ["Se", "2b", 0, 0.5, 0.5]], "relaxed_in": "r²SCAN+rVV10", "starting_structure": "a calculated one from the Alexandria database"}, "values": {"mean_charges_e": {"Rb": 0.69, "Bi": -1.97, "Se": -1.56}, "mean_basin_volumes_Å3": {"Rb": 33.6, "Bi": 76.3, "Se": 58.8}}, "ground_state": {"method": "r²SCAN+rVV10", "program": "our DFT code", "energy_above_hull_meV_per_atom": 17, "magnetic_order": "none"}, "run_times": {"this_property": ["Our DFT code, r²SCAN+rVV10 single point with Bader charges (11 atoms, 72 k-points): 69 s on 4 vCPUs (Intel Xeon)."]}}